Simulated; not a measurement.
{"formula": "TiTc4Al", "space_group": "Cmmm", "property": "plasma frequency and Fermi velocity", "method": {"name": "r²SCAN", "program": "The DFT code and BoltzTraP2 26.3.1", "known_error": "In our tests on 28 metals, its plasma frequencies missed the measured ones by 13% in the median and were mostly too high, most of all in the magnets Fe and FeSn, at 1.7 and 2.6 times the measured."}, "notes": ["BoltzTraP2 interpolated the bands from 1022 irreducible k-points. The sums over the Fermi surface are at 300 K, without spin–orbit coupling. The plasma frequency is Drude's, unscreened. All electrons are taken to have one mean free path λ, which isn't calculated. Correlations that make electrons heavier are left out."], "structure": {"cell": {"a": 4.245, "b": 9.496, "c": 4.246}, "sites": [["Ti", "2a", 0, 0, 0], ["Tc", "4i", 0, 0.33, 0], ["Tc", "4j", 0, 0.1702, 0.5], ["Al", "2c", 0.5, 0, 0.5]], "relaxed_in": "r²SCAN", "starting_structure": "a calculated one from the Alexandria database"}, "values": {"plasma_frequency_eV": 3.32, "rms_fermi_velocity_1e5_m_per_s": 3.99, "resistivity_times_mean_free_path_1e-16_ohm_m2": 18.9, "lowest_plasma_frequency_eV": 3.24, "highest_plasma_frequency_eV": 3.43, "resistivity_times_mean_free_path_along_best_axis_1e-16_ohm_m2": 17.6, "resistivity_times_mean_free_path_along_worst_axis_1e-16_ohm_m2": 19.9}, "ground_state": {"method": "r²SCAN", "program": "dft", "energy_above_hull_meV_per_atom": 0, "magnetic_order": "none"}, "notes_on_the_results": {"notes": ["The plasma frequency is 3.43 eV along a, 3.29 along c and 3.24 along b, with a root mean square of 3.32. On their own k-mesh, these sums have 0.38 states per eV and atom at the Fermi level.", "The resistivity times λ is 17.6 × 10⁻¹⁶ Ω m² along a, 19.4 along c and 19.9 along b, with a harmonic mean of 18.9."]}, "run_times": {"this_property": ["r²SCAN single point with band energies, 3 runs (6 atoms, 640 k-points): from 7 s (bands at 150 k-points) to 10 s (bands at 320 k-points) on 4 vCPUs (AMD EPYC), summing to 26 s.", "r²SCAN single point with band energies, 2 runs (6 atoms, 640 k-points): 4 s (bands at 396 k-points) and 6 s (bands at 1,022 k-points) on 16 vCPUs (AMD EPYC).", "BoltzTraP2, band interpolation and Boltzmann transport, 3 runs (6 atoms, 5 bands): from 4 s (150 irreducible k-points) to 7 s (1,022 irreducible k-points) on 4 vCPUs (AMD EPYC), summing to 15 s.", "Together these used 5.4 vCPU-minutes."]}}